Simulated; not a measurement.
{"formula": "La2Y2In", "space_group": "R-3m", "property": "electric field gradients and quadrupole couplings", "method": {"name": "r²SCAN", "program": "dft", "known_error": "In our tests on 74 crystals, 83 quadrupole couplings of various elements lay typically 10% from the measured ones, and within 25% four times in five, though small ones can be far off."}, "notes": ["The gradients are for atoms at rest. Vzz is the tensor's principal value of largest size. A coupling is the size of eQVzz/h, for the isotope's tabulated quadrupole moment Q (Stone, IAEA, INDC(NDS)-0833, 2021).", "Spin–orbit coupling is left out, which can move the gradients at and beside In. In our tests it moved some heavy elements' by next to nothing, and Bi's in Bi₂Se₃ by over half."], "caution": "Some of these results are doubtful; see the notes after them.", "structure": {"cell": {"a": 5.675, "c": 17.964}, "sites": [["La", "6c", 0, 0, 0.3951], ["Y", "6c", 0, 0, 0.1796], ["In", "3a", 0, 0, 0]], "relaxed_in": "r²SCAN", "starting_structure": "a calculated one from the Alexandria database"}, "values": {"sites": {"La": {"Vzz_1e21_V_per_m2": -1.65, "asymmetry": 0.0, "isotope": "139La", "quadrupole_coupling_size_MHz": 8.2, "highest_NQR_line_MHz": 1.76}, "Y": {"Vzz_1e21_V_per_m2": -4.64, "asymmetry": 0.0}, "In": {"Vzz_1e21_V_per_m2": -4.27, "asymmetry": 0.0, "Vzz_axis": "along c (towards a neighbouring Y)", "isotope": "115In", "quadrupole_coupling_size_MHz": 79.7, "highest_NQR_line_MHz": 13.3}}}, "ground_state": {"method": "r²SCAN", "program": "dft", "energy_above_hull_meV_per_atom": 84, "magnetic_order": "none"}, "notes_on_the_results": {"notes": ["By Löwdin's projections, In's p orbital along the axis of Vzz holds 0.89 electrons, and the two across it 0.79 each on average. These counts move charge from anions to cations, so they compare only between sites with like neighbours, and to about 0.03 electron. In our tests an imbalance of under 0.2 electron followed the gradient poorly.", "At La and Y, a coarser mesh of k-points may change the gradient by up to a quarter, or by 0.04 × 10²¹ V/m² where it is small."]}, "run_times": {"this_property": ["r²SCAN single point with electric field gradients (5 atoms, 2,700 k-points): 10 s on 16 vCPUs (Intel Xeon).", "r²SCAN single point with electric field gradients (5 atoms, 11×11×11 k-mesh): 13 s on 4 vCPUs (AMD EPYC).", "r²SCAN single point (5 atoms, 675 k-points): 12 s on 4 vCPUs (AMD EPYC).", "Together these used 4.3 vCPU-minutes."]}}